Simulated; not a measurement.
{"formula": "KPbVO5", "space_group": "C2/c", "property": "electric field gradients and quadrupole couplings", "method": {"name": "r²SCAN", "program": "dft", "known_error": "In our tests on 74 crystals, 83 quadrupole couplings of various elements lay typically 10% from the measured ones, and within 25% four times in five, though small ones can be far off."}, "notes": ["The gradients are for atoms at rest. Vzz is the tensor's principal value of largest size. A coupling is the size of eQVzz/h, for the isotope's tabulated quadrupole moment Q (Stone, IAEA, INDC(NDS)-0833, 2021). A site's number counts its element's sites in the structure's order.", "Spin–orbit coupling is left out, which can move the gradients at and beside Pb. In our tests it moved some heavy elements' by next to nothing, and Bi's in Bi₂Se₃ by over half.", "We haven't compared a gradient at Pb with measurement, so the known error doesn't cover it.", "The remaining notes are on the crystal's structure and ground state.", "The gap in r²SCAN is typically 20 to 30% too narrow, by our tests."], "caution": "Some of these results are doubtful; see the notes after them.", "structure": {"cell": {"a": 7.248, "b": 9.79, "c": 7.503, "beta": 114.09}, "sites": [["K", "4e", 0, 0.3416, 0.25], ["Pb", "4a", 0, 0, 0], ["V", "4e", 0, 0.6877, 0.25], ["O", "4e", 0, 0.0824, 0.25], ["O", "8f", 0.098, 0.2089, 0.625], ["O", "8f", 0.1825, 0.4173, 0.9088]], "relaxed_in": "r²SCAN", "starting_structure": "a calculated one from the Alexandria database"}, "values": {"sites": {"K": {"Vzz_1e21_V_per_m2": 2.84, "asymmetry": 0.7, "isotope": "39K", "quadrupole_coupling_size_MHz": 4.14, "highest_NQR_line_MHz": 2.24}, "Pb": {"Vzz_1e21_V_per_m2": -40.9, "asymmetry": 0.33}, "V": {"Vzz_1e21_V_per_m2": -2.09, "asymmetry": 0.6, "Vzz_axis": "along b", "isotope": "51V", "quadrupole_coupling_size_MHz": 2.62, "highest_NQR_line_MHz": 0.541}, "O1": {"Vzz_1e21_V_per_m2": 14.5, "asymmetry": 0.83, "isotope": "17O", "quadrupole_coupling_size_MHz": 9.0, "highest_NQR_line_MHz": 2.45}, "O2": {"Vzz_1e21_V_per_m2": 5.82, "asymmetry": 0.32, "isotope": "17O", "quadrupole_coupling_size_MHz": 3.61, "highest_NQR_line_MHz": 1.06}, "O3": {"Vzz_1e21_V_per_m2": 6.01, "asymmetry": 0.22, "isotope": "17O", "quadrupole_coupling_size_MHz": 3.72, "highest_NQR_line_MHz": 1.11}}}, "ground_state": {"method": "r²SCAN", "program": "dft", "energy_above_hull_meV_per_atom": 22, "magnetic_order": "none"}, "notes_on_the_results": {"notes": ["By Löwdin's projections, V's d orbitals hold 3.26 electrons, and dxy + dx²−y² − (dxz + dyz)/2 − dz² is −0.03, with z along the axis of Vzz. These counts move charge from anions to cations, so they compare only between sites with like neighbours, and to about 0.03 electron. A positive imbalance makes Vzz more positive, but uneven p orbitals, which aren't counted, often outweigh it.", "Where the asymmetry is near 1, Vzz's sign and axis say little."]}, "run_times": {"this_property": ["r²SCAN single point with electric field gradients (16 atoms, 180 k-points): 12 s on 16 vCPUs (Intel Xeon).", "r²SCAN single point (16 atoms, 180 k-points): 11 s on 16 vCPUs (Intel Xeon).", "Together these used 6.1 vCPU-minutes."]}}